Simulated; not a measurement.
{"formula": "NaBr·2H2O", "space_group": "P2_1/c", "property": "point defect", "of": {"defect": "interstitial Na"}, "method": {"name": "r²SCAN+rVV10 supercell at one k-point, searched from several starting structures in PBEsol, corrected for its size, and set against HSE06's band edges", "program": "VASP 6.6.1, with our DFT code for the band edges and the permittivity, and pydefect 0.10.1 for the correction"}, "notes": ["Charges from +1 to −1 were calculated, in a supercell of 96 atoms whose images lie 10.3 Å apart. There, at one mean-value k-point, away from Γ, VASP relaxed seven defect structures with PBEsol, and then, with r²SCAN+rVV10, the best at each charge that the defect held. A relaxation stops, often at its first step in the second functional, once it is predicted to gain under 4 meV more in the first or 8 meV in the second, and that gain is counted. One that runs out of steps may have up to 50 meV left. The size correction (after Kumagai and Oba) uses a static permittivity of 4.0 to 5.4 by axis.", "Only its likeliest places were calculated, so a lower one may have been missed. Only the nearest neighbours are listed, so longer bonds may be left out. HSE06 often makes so wide a gap too narrow, by a few tenths of an eV or, in the widest, by over 2 eV, so levels may lie further from one edge or both than is given, and one just inside the true gap may be missed. The edges' error also passes into the formation energies of charged states, and of those with a shallow or localised carrier.", "The remaining notes are on the crystal's structure and ground state.", "The gap in r²SCAN+rVV10 is typically 20 to 30% too narrow, by our tests."], "caution": "Some of these results are doubtful; see the notes after them.", "structure": {"cell": {"a": 6.553, "b": 10.271, "c": 6.637, "beta": 115.31}, "sites": [["Na", "4e", 0.0099, 0.1674, 0.4533], ["O", "4e", 0.2073, 0.6851, 0.8303], ["O", "4e", 0.2211, 0.0115, 0.7234], ["H", "4e", 0.2183, 0.5969, 0.7807], ["H", "4e", 0.2434, 0.0405, 0.8714], ["H", "4e", 0.3609, 0.7036, 0.9373], ["H", "4e", 0.3707, 0.5135, 0.2392], ["Br", "4e", 0.2948, 0.1195, 0.2182]], "relaxed_in": "r²SCAN+rVV10", "starting_structure": "a calculated one from the Materials Project"}, "values": {"host_band_gap_eV": 5.74, "stable_charges": [1, 0], "further_charges_may_be_stable": true, "transition_levels": [{"charges": "+1/0", "above_valence_band_eV": null, "below_conduction_band_eV": null}], "formation_energy_with_fermi_level_at_valence_band_top_eV": {"+1": -2.13, "0": null}, "formation_energy_with_fermi_level_in_mid_gap_eV": 0.74, "growth_for_these_energies": {"favours_the_defect": "most", "chemical_potentials_from_elements_at_0_K_eV": {"Na": -2.24}, "in_equilibrium_with": ["H₂ gas at 1000 K and 1 bar", "solid H₂O from the Materials Project", "solid Na₂(OH)₂·7H₂O from the Materials Project"]}, "opposite_growth": {"chemical_potentials_from_elements_at_0_K_eV": {"Na": -2.52}, "in_equilibrium_with": ["Br₂ gas at 1000 K and 1 bar", "solid NaBr from the Materials Project"], "adds_to_formation_energy_eV": 0.28}}, "ground_state": {"method": "r²SCAN+rVV10", "program": "our DFT code", "energy_above_hull_meV_per_atom": 0, "magnetic_order": "none"}, "notes_on_the_results": {"notes": ["Aligned by the mean electrostatic potential, HSE06's valence-band top lies 0.46 eV below r²SCAN+rVV10's, and its conduction-band bottom 0.32 eV above r²SCAN+rVV10's, whose gap is 4.96 eV with the supercell's settings. Unless it is said below, a deep level stays put while those edges move, so its depth changes by that edge's shift.", "The level (+1/0) isn't settled: at a charge of 0, no state was found that holds its electron, but with a calculated band mass of 0.43 free-electron masses that would be bound too tightly for a hydrogen-like model. It isn't known whether the defect can turn negative.", "At a charge of +1, it has 4 O at 2.36 to 2.74 Å, 7 H at 2.65 to 2.81 Å and 2 Br at 2.85 to 2.99 Å, and 2 H atoms have moved 1.3 to 1.5 Å off their sites.", "From its element at 0 K, whatever else that would form, it costs 2.24 eV less.", "These further numbers aren't settled. With a calculated band mass of 0.43 free-electron masses, a hydrogen-like model would bind the electron at a charge of 0 by roughly 0.26 eV, though it doesn't hold for so tight an orbit.", "These numbers aren't settled, and are only for information. With the Fermi level at the valence-band top, the formation energy came out at 3.35 eV or less at a charge of 0. A bound isn't a run's energy, but that of the next charge with a weakly bound carrier added.", "Br₂, H₂ and O₂ are taken as no richer than at 1000 K and 1 bar, and all else is at 0 K. With the Fermi level less than 2.13 eV above the valence-band top its energy is below zero, so it would form until it had pushed the Fermi level back."], "on_the_method": {"known_error": "This sort of defect wasn't checked systematically, but donors' levels deeper than 0.1 eV were 0.4 eV from measured ones on average, and anion vacancies' 0.6 eV; formation energies were 0.5 eV off for Schottky and Frenkel pairs, nearly all in halides, and a like calculation of neutral oxygen vacancies was 0.8 eV off."}}, "run_times": {"this_property": ["Our DFT code, r²SCAN single point (32 atoms, 24 k-points): 12 s on 4 vCPUs (AMD EPYC).", "Our DFT code, r²SCAN single point (32 atoms, 96 k-points): 10 s on 16 vCPUs (AMD EPYC).", "Our DFT code, r²SCAN single point with band energies, 3 runs (32 atoms, 24 k-points): from 6 s (bands at 20 k-points) to 9 s (bands at 86 k-points) on 16 vCPUs (AMD EPYC), summing to 23 s.", "Our DFT code, HSE06 single point with band energies (32 atoms, 20 k-points, bands at 2 k-points): 92 s on 16 vCPUs (Intel Xeon).", "Our DFT code, r²SCAN single point with band energies (32 atoms, 48 k-points, bands at 4 k-points): 5 s on 16 vCPUs (AMD EPYC).", "Our DFT code, r²SCAN DFPT Γ-point phonons, permittivity and Born charges with their ground state (32 atoms, 24 k-points, further k-points of its own for the field's response): 45 s on 16 vCPUs (Intel Xeon).", "pydefect, finite-size charge corrections, 6 runs: 2 s each on 4 vCPUs (Intel Xeon), summing to 12 s.", "Its runs, timed or not, include those on the perfect crystal, and any on an element, but not those behind its hull of competing phases."]}}